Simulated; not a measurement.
{"formula": "HgF", "space_group": "I4/mmm", "property": "relaxed structure and ground state", "method": {"name": "B3LYP", "program": "dft", "in_general": "The crystal is relaxed with density functional theory in a plane-wave PAW code, using B3LYP, a hybrid functional that was fitted to molecules, with a fifth of exact exchange, with spin. DFT starts from a learned potential's guess (PET-MAD or PET-OMat) where that lies near the starting structure, and from the starting structure too where the guess goes far. A few collinear magnetic orders are tried wherever a moment survives, and the relaxation keeps the starting symmetry unless such an order lowers it. All this is at 0 K, for perfectly ordered crystals, without zero-point energy, spin–orbit coupling, a Hubbard U or long-range dispersion forces. Here r²SCAN relaxes each crystal first and searches its magnetic orders. B3LYP then relaxes it again on a coarser k-mesh, and its energy is corrected to the usual mesh by the change that r²SCAN shows between the two. In HSE06, where we tested it, that leaves an error of about 2 meV per atom in an insulator, and up to 20 in a metal. Where both functionals give a crystal no moments and a gap of over 0.15 eV, and r²SCAN shows that the coarser mesh displaces its structure, that is corrected in the same way."}, "values": {"volume_Å3_per_atom": 21.02, "density_g_per_cm3": 8.68, "formation_energy_eV_per_atom": -1.242, "band_gap_eV": 3.39, "least_direct_gap_eV": 4.07, "magnetic_order": "none"}, "structure": {"cell": {"a": 3.925, "c": 10.912}, "sites": [["Hg", "4e", 0, 0, 0.1174], ["F", "4e", 0, 0, 0.3121]], "relaxed_in": "B3LYP", "starting_structure": "a measured one from the Crystallography Open Database", "before_relaxation": {"space_group": "I4/mmm", "cell": {"a": 3.66, "c": 10.9}, "sites": [["Hg", "4e", 0, 0, 0.111], ["F", "4e", 0, 0, 0.323]]}}, "measured": ["Measured at an unlisted temperature: a = 3.660 Å and c = 10.900 Å (Wyckoff, Crystal Structures, volume 1, 1963; COD 9008977). The relaxed volume is 15.1% larger. In the measured cell, the relaxed fractional coordinates put every atom within 0.12 Å of its measured place."], "notes_on_the_results": {"notes": ["Relaxed HgF: space group I4/mmm, 4 atoms in the primitive cell, 21.02 Å³ per atom, 8.68 g/cm³", "Neighbours: Hg has 1 F at 2.12 Å and 1 Hg at 2.56 Å (F–Hg–Hg 180°) [4 more F at 2.88 Å]. F has 1 Hg at 2.12 Å.", "The strongest bonds, judged by their lengths, form separate Hg₂F₂ groups, and the shortest contact between those is Hg–F at 2.88 Å.", "Formation energy: −1.242 eV per atom, from solid Hg (space group R-3m) and F₂ molecules.", "Magnetism: no moments.", "r²SCAN had relaxed the crystal to 18.48 Å³ per atom.", "Band gap (B3LYP): 3.39 eV, indirect, from a point near k = (0.4, 0.4, 1) to the zone-boundary point k = (0, 0, 1). The least direct gap is 4.07 eV, at the zone-boundary point k = (0, 0, 1). On this structure r²SCAN's gap is 2.47 eV, and its least direct gap is 3.05 eV. Here k is in the reciprocal axes of the conventional cell."]}, "run_times": {"this_calculation": ["r²SCAN single point, 3 runs (4 atoms): from 3 s (147 k-points, spin-polarised) to 5 s (512 k-points) on 4 vCPUs, summing to 11 s.", "r²SCAN relaxation, 2 runs (4 atoms): 4 s (147 k-points, 7 steps) and 4 s (512 k-points, 2 steps) on 4 vCPUs (AMD EPYC).", "B3LYP relaxation, 2 runs (4 atoms, 75 k-points): 6 s (2 steps) and 12 s (8 steps) on 16 vCPUs (AMD EPYC).", "r²SCAN single point with band energies, 2 runs (4 atoms, 128 k-points): 2 s (bands at 12 k-points) and 6 s (bands at 88 k-points) on 4 vCPUs.", "B3LYP single point with band energies (4 atoms, 147 k-points, bands at 2 k-points): 7 s on 16 vCPUs (AMD EPYC).", "Together these used 8.5 vCPU-minutes."]}}